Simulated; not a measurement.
{"subject": "A step of wet etching: the Ti–O bond of Ti(OH)₂F–OTi(OH)₃, attacked in water by water, with 3 further water molecules", "context": "The cluster is a free molecule that stands for one site of TiO₂, with no lattice to hold it. A metal starts with at most four neighbours here, fewer than it has in many solids, and so may react far more easily than its film. Its levels include its uptake of water, which is taken to be fast, so they aren't like for like with a nonmetal's. It can take up only the case's own few waters, which it shares with any second metal, so it may still have too few. The etchant is met in rinses and every aqueous bath. Clusters and etchants are crossed systematically, so this needn't be a workable etch, and one step's rate isn't a film's etch rate.", "cluster_smiles": "[OH][Ti]([OH])([OH])[O:2][Ti:1]([OH])([OH])[F]", "etchant_smiles": "[OH2:3]", "numbered_atoms": "1 is the centre, 2 leaves it, and 3 or an atom like it attacks. Protons on N, O, S and halogens are free to move, so the names are of the starting forms.", "total_charge": 0, "method": {"search": "A learned potential (OrbMol-v2), with a correction for the solvent that we fitted to DFT, searched at random for the complexes, intermediates and saddles, with protons passing directly or by way of the other molecules. It kept only paths on which the named etchant breaks the named bond, though a water may bind the centre too, and which leave the cluster's other bonds whole. So an attack by another of the molecules, on another bond or on a capping group may be faster. It also left out structures with a further bridge to a metal, which can be much lower. Most of that search ran on a quicker network that we taught to copy the potential, which then refined the lowest. A second search tried more of the waters on each metal, and other ways of sharing them and their protons, at the minima and saddles of the likelier paths, and a third did so again at those that then seemed to decide the barrier. DFT converged those that seemed clearly lower, and ωB97M-V chose among them. B3LYP-D4 binds each of a metal's ligands about 10 kJ/mol more weakly than ωB97M-V. That, and its liking for H₃O⁺, were then allowed for in choosing those forms, the paths and the side wells. All structures are closed shells, so no path by way of radicals, or of the solid's own electrons and holes, was searched.", "structures_and_vibrations": "B3LYP-D4 in PySCF, in a C-PCM continuum of water with SMD's radii (but at least 2 Å for metals), then converged the lowest candidates, followed each saddle downhill to both its ends by relaxations in short steps, and gave the vibrations, by differences of its forces. Its basis is def2-SVP on H to F, and def2-TZVP on heavier atoms without the main groups' f functions, with diffuse functions on N, chalcogens and halogens. Every structure, vibration and energy here is from DFT or beyond. ", "energies": "Final energies are single points by PySCF, in the def2-TZVPD basis with density fitting, in SMD's continuum of water at 25 °C, with SMD18's radii for Br and I and at least 2 Å for each metal. Elements past Kr have def2's scalar-relativistic core potentials, and there is no other relativity, no spin–orbit coupling and no counterpoise correction. The second continuum is C-PCM, with 1.2 times the van der Waals radii (1.32 Å for H, and at least 2.4 Å for metals) and no surface tensions. The values in a vacuum are on the same structures. There most ions with two or more negative charges don't bind their last electrons, which only the basis holds in. CCSD(T) is a composite estimate of its basis limit in a vacuum, with ωB97M-V's solvation energy added: Hartree–Fock in quadruple zeta, MP2's correlation extrapolated from triple and quadruple zeta (both by PySCF), and Psi4's DLPNO-CCSD(T) less its local MP2 in triple zeta, with its normal cut-offs, but for a tight one on pairs and looser ones on triples. The bases are jun-cc-pV(n+d)Z for H, B to F and Al to Cl, cc-pwCVnZ for the d block, and aug-cc-pwCVnZ less its highest diffuse shell for the heavier p block, with core potentials from Cu on. The d block's outer cores and the heavier p block's d shells are correlated, and other cores are frozen. On 14 small reactions of ours, the local approximation was 0.014 eV (0.6% of their mean size) from canonical CCSD(T) on average, and at most 0.04 eV (3%), and bound every complex a little too weakly.", "charges_and_bond_orders": "Charges, Wiberg's bond orders (both in intrinsic atomic orbitals) and frontier levels are ωB97M-V's in SMD. Atoms are numbered by their lines in that point's own structure, and angles are in degrees.", "free_energies": "A free energy adds to each method's energy the zero-point and thermal terms of a rigid rotor and harmonic oscillator, with Grimme's free-rotor entropy for soft modes, at 1 mol/L. Each state is the lowest arrangement that was found for it, with no symmetry number or entropy of conformers, so values are for one bond. Changes of conformer and of hydrogen bonds, the moves of protons away from an intermediate's centre or within the reactants' and products' complexes, and a metal's uptake of water are all taken to be fast.", "barriers_and_rates": "The barrier is the largest rise in free energy along the path, from the separate reactants, their complex, or any intermediate that is reached before that rise's top. B3LYP-D4, with estimated thermal terms, judges which minima off the path are so reached. But where such a minimum seemed deep enough to raise the barrier, and its way in lay within about 30 kJ/mol of that top, ωB97M-V at 25 °C settles it for all methods. Every method's barrier is along the path that is lowest by ωB97M-V, which needn't be its own lowest. Rates are Eyring's, with no tunnelling or recrossing. The continuum is that of pure water at 25 °C at every temperature, which is a rough stand-in for a hot or concentrated bath, and its own entropy is counted in the energy. Bringing molecules together costs a gas's entropy here, so a barrier from the separate reactants probably grows too fast with temperature, by roughly 15 kJ/mol in 100 K, and these rates give no reliable activation energy."}, "known_errors": "These calculations missed their check against measurements, in every method. On 31 measured rates of molecules in water, ωB97M-V's barriers are 13 kJ/mol (17%) off on average, which is over a hundredfold in rate. It orders 49 of 53 clearly different pairs of molecules' rates rightly, but its differences are about as far off as the measured ones are large. Against 19 etch rates of Si, Ge and their compounds, each taken as one site's barrier, it's 27 kJ/mol (30%) off, and orders only 16 of 21 clear pairs rightly, so it doesn't predict selectivities. Its 22 activation energies are 30 kJ/mol (51%) too low on average. No molecule tested an oxidation, fluoride's attack on Si, or any bond of Si or Ge but Si–O, and nothing tested HfO₂, ZrO₂, a low-k film or any III–V compound but AlN. For metals, ωB97M-V's barriers are 15 kJ/mol (29%) too low on average for eight exchanges on dissolved Al and Ga. Against nine etch rates of metals' oxides they are 44 (54%) too low, and order only 8 of 14 clear pairs rightly. In our own tests, three new searches in place of the one, with an earlier and less thorough way of following them up, moved 102 barriers by 4 kJ/mol (6%) on average, 13 of them by over 10, and by at most 26. Converging and vibrating the structures again in a triple-zeta basis on every atom moved 21 smaller cases' barriers by 1.2 kJ/mol (1.4%) on average, and by at most 4. The forces leave out the grid's response. Adding it, on a finer grid, moved 34 structures' free energies by 0.3 kJ/mol on average (0.4% of a typical barrier), and by at most 3.", "separate_reactants": {"about": "The zero of every level is the cluster alone at 1 mol/L, and the etchant together with its waters at 13.8 mol/L, which is pure water's 55.3 shared among such clusters, each in the continuum. Its metal has taken up no more water there, so the other levels include any that it then binds.", "cluster": {"centre": "Ti6", "centre's_charge": 1.58, "centre's_neighbours": [{"atoms": "Ti6–O5", "group": "O(Ti), which leaves", "length_ang": 1.784, "bond_order": 1.05, "charge": -0.74, "hydrogen_bonds_accepted": 0}, {"atoms": "Ti6–O7", "group": "OH", "length_ang": 1.8, "bond_order": 1.02, "charge": -0.77, "hydrogen_bonds_accepted": 0, "angle_from_the_leaving_atom": 112}, {"atoms": "Ti6–O8", "group": "OH", "length_ang": 1.827, "bond_order": 0.93, "charge": -0.79, "hydrogen_bonds_accepted": 1, "angle_from_the_leaving_atom": 105}, {"atoms": "Ti6–F9", "group": "F", "length_ang": 1.811, "bond_order": 0.76, "charge": -0.53, "hydrogen_bonds_accepted": 0, "angle_from_the_leaving_atom": 110}], "highest_filled_eV": -11.323, "lowest_empty_eV": 0.378}, "etchant_with_its_waters": {"molecules": "4 H₂O", "highest_filled_eV": -11.552}}, "mechanism": "hydrolysis, in which the metal's uptake of water isn't counted as a step of its own", "lowest_path_found": [{"point": "the reactants' complex", "molecules": "Ti₂H₁₁O₉F + H₂O", "free_energy_at_25_C_kJ_per_mol": {"ωB97M-V": -17.9, "PBE0-D3(BJ)": -4.2, "r²SCAN-D4": -22.8, "LC-ωPBE-D3(BJ)": -8.3, "ωB97M-V in C-PCM": -31.0}, "energy_without_thermal_terms_by_ωB97M-V_kJ_per_mol": -84.7, "centre": "Ti6", "centre's_charge": 1.52, "centre's_neighbours": [{"atoms": "Ti6–O5", "group": "O(Ti), which leaves", "length_ang": 1.866, "bond_order": 0.83, "charge": -0.74, "hydrogen_bonds_accepted": 0}, {"atoms": "Ti6–O1", "group": "OH₂", "length_ang": 2.297, "bond_order": 0.22, "charge": -0.74, "hydrogen_bonds_accepted": 0, "angle_from_the_leaving_atom": 85}, {"atoms": "Ti6–O7", "group": "OH", "length_ang": 1.836, "bond_order": 0.97, "charge": -0.78, "hydrogen_bonds_accepted": 0, "angle_from_the_leaving_atom": 97}, {"atoms": "Ti6–O8", "group": "OH", "length_ang": 1.887, "bond_order": 0.79, "charge": -0.8, "hydrogen_bonds_accepted": 1, "angle_from_the_leaving_atom": 94}, {"atoms": "Ti6–F9", "group": "F", "length_ang": 1.869, "bond_order": 0.65, "charge": -0.58, "hydrogen_bonds_accepted": 0, "angle_from_the_leaving_atom": 162}, {"atoms": "Ti6–O13", "group": "OH₂", "length_ang": 2.155, "bond_order": 0.32, "charge": -0.72, "hydrogen_bonds_accepted": 0, "angle_from_the_leaving_atom": 86}]}, {"point": "saddle 1", "what": "Between the two ends of its descents, Ti6–O5 breaks.", "unstable_mode_per_cm": "94i", "that_mode_mostly_changes": ["O5–Ti6"], "free_energy_at_25_C_kJ_per_mol": {"ωB97M-V": 24.1, "PBE0-D3(BJ)": 36.0, "r²SCAN-D4": 23.1, "LC-ωPBE-D3(BJ)": 26.1, "ωB97M-V in C-PCM": 28.9}, "energy_without_thermal_terms_by_ωB97M-V_kJ_per_mol": -44.2, "centre": "Ti6", "centre's_charge": 1.42, "centre's_neighbours": [{"atoms": "Ti6–O5", "group": "OH(Ti), which leaves", "length_ang": 3.082, "bond_order": 0.03, "charge": -0.79, "hydrogen_bonds_accepted": 0}, {"atoms": "Ti6–O3", "group": "OH₂", "length_ang": 2.126, "bond_order": 0.33, "charge": -0.72, "hydrogen_bonds_accepted": 0, "angle_from_the_leaving_atom": 89}, {"atoms": "Ti6–O7", "group": "OH", "length_ang": 1.901, "bond_order": 0.75, "charge": -0.83, "hydrogen_bonds_accepted": 1, "angle_from_the_leaving_atom": 75}, {"atoms": "Ti6–F9", "group": "F", "length_ang": 1.881, "bond_order": 0.6, "charge": -0.6, "hydrogen_bonds_accepted": 0, "angle_from_the_leaving_atom": 64}, {"atoms": "Ti6–O12", "group": "O", "length_ang": 1.646, "bond_order": 1.91, "charge": -0.7, "hydrogen_bonds_accepted": 0, "angle_from_the_leaving_atom": 170}, {"atoms": "Ti6–O13", "group": "OH₂", "length_ang": 2.159, "bond_order": 0.31, "charge": -0.73, "hydrogen_bonds_accepted": 0, "angle_from_the_leaving_atom": 78}]}, {"point": "the products' complex", "molecules": "TiH₇O₅F + TiH₆O₅", "free_energy_at_25_C_kJ_per_mol": {"ωB97M-V": 13.3, "PBE0-D3(BJ)": 29.3, "r²SCAN-D4": 10.2, "LC-ωPBE-D3(BJ)": 22.1, "ωB97M-V in C-PCM": 4.9}, "energy_without_thermal_terms_by_ωB97M-V_kJ_per_mol": -43.0, "centre": "Ti6", "centre's_charge": 1.51, "centre's_neighbours": [{"atoms": "Ti6–O5", "group": "OH(Ti), which leaves", "length_ang": 4.197, "bond_order": 0, "charge": -0.81, "hydrogen_bonds_accepted": 1}, {"atoms": "Ti6–O7", "group": "OH", "length_ang": 1.785, "bond_order": 1.14, "charge": -0.74, "hydrogen_bonds_accepted": 0}, {"atoms": "Ti6–O8", "group": "OH₂", "length_ang": 2.217, "bond_order": 0.28, "charge": -0.73, "hydrogen_bonds_accepted": 0}, {"atoms": "Ti6–F9", "group": "F", "length_ang": 1.869, "bond_order": 0.64, "charge": -0.58, "hydrogen_bonds_accepted": 0}, {"atoms": "Ti6–O10", "group": "OH₂", "length_ang": 2.435, "bond_order": 0.17, "charge": -0.74, "hydrogen_bonds_accepted": 0}, {"atoms": "Ti6–O11", "group": "OH", "length_ang": 1.849, "bond_order": 0.94, "charge": -0.8, "hydrogen_bonds_accepted": 0}, {"atoms": "Ti6–O13", "group": "OH", "length_ang": 1.918, "bond_order": 0.7, "charge": -0.82, "hydrogen_bonds_accepted": 1}]}], "barrier": {"at_25_C_kJ_per_mol": {"ωB97M-V": 42.0, "PBE0-D3(BJ)": 40.2, "r²SCAN-D4": 45.9, "LC-ωPBE-D3(BJ)": 34.4, "ωB97M-V in C-PCM": 59.9}, "range_over_the_methods_kJ_per_mol": 25.5, "that_range_as_percent_of_ωB97M-V's_barrier": 61, "by_ωB97M-V_it_runs": "from the reactants' complex to saddle 1", "its_parts_by_ωB97M-V_kJ_per_mol": {"energy_in_a_vacuum": 80.7, "the_continuum": -40.2, "zero_point_energy": -0.3, "thermal_enthalpy": -2.4, "minus_T_times_entropy": 4.2}, "the_same_rise_by_the_structures'_B3LYP-D4_kJ_per_mol": 31.1}, "rates": [{"celsius": 25, "barrier_by_ωB97M-V_kJ_per_mol": 42.0, "log10_of_the_rate_per_second_in_pure_water": {"ωB97M-V": 5.4, "PBE0-D3(BJ)": 5.8, "r²SCAN-D4": 4.7, "LC-ωPBE-D3(BJ)": 6.8, "ωB97M-V in C-PCM": 2.3}}, {"celsius": 80, "barrier_by_ωB97M-V_kJ_per_mol": 42.9, "log10_of_the_rate_per_second_in_pure_water": {"ωB97M-V": 6.5, "PBE0-D3(BJ)": 5.9, "r²SCAN-D4": 5.9, "LC-ωPBE-D3(BJ)": 7.4, "ωB97M-V in C-PCM": 3.9}}, {"celsius": 160, "barrier_by_ωB97M-V_kJ_per_mol": 51.1, "log10_of_the_rate_per_second_in_pure_water": {"ωB97M-V": 6.8, "PBE0-D3(BJ)": 5.4, "r²SCAN-D4": 6.9, "LC-ωPBE-D3(BJ)": 6.5, "ωB97M-V in C-PCM": 5.4}}], "net_reaction": {"about": "That bond's reaction with the neutral reagent, between separate molecules in the continuum with no explicit water, each at 1 mol/L but for water, which is pure. Against eight measured equilibria, ωB97M-V's net reactions are 28 kJ/mol (109%) too favourable for the four in which HF replaces a borate's OH, and 6 (47%) off on average for the rest.", "smiles": "O + [OH][Ti]([OH])([OH])[O][Ti]([OH])([OH])[F] >> [OH][Ti]([OH])([OH])[F] + [OH][Ti]([OH])([OH])[OH]", "free_energy_at_25_C_kJ_per_mol": {"ωB97M-V": 6.9, "PBE0-D3(BJ)": 10.3, "r²SCAN-D4": 9.9, "LC-ωPBE-D3(BJ)": 8.1, "CCSD(T)": 20.0, "ωB97M-V in C-PCM": 3.8}, "energy_without_thermal_terms_by_ωB97M-V_kJ_per_mol": 40.6}, "starts_in_the_search": 12352, "series": ["M(OH)₂F–OM(OH)₃, in which what changes is the element M", "Ti(OH)₂F–OTi(OH)₃ with each etchant"], "structures_ang": {"the separate cluster": ["O -1.925 -0.569 -0.131", "Ti -0.683 -0.409 -1.431", "O -1.068 0.923 -2.610", "O -0.479 -1.943 -2.391", "O 0.846 -0.020 -0.483", "Ti 1.305 0.154 1.232", "O 1.977 1.783 1.598", "O -0.243 -0.149 2.154", "F 2.538 -1.098 1.671", "H -1.635 -0.459 0.803", "H -1.525 1.748 -2.380", "H -0.603 -2.835 -2.029", "H 1.986 2.567 1.023", "H -0.491 0.308 2.975"], "the reactants' complex": ["O 0.642 -1.496 -0.984", "Ti -1.658 0.686 0.308", "O -2.969 1.377 1.433", "O -1.641 2.118 -0.879", "O 0.081 0.669 0.766", "Ti 1.592 -0.424 0.811", "O 2.505 0.511 2.101", "O 0.772 -1.762 1.859", "F 3.020 -1.508 0.287", "O -1.786 -1.065 1.733", "O -2.011 -0.670 -0.950", "O 0.616 2.041 -2.383", "O 2.327 0.813 -0.793", "H -0.333 -1.339 -1.054", "H -3.193 0.885 2.238", "H -2.447 2.489 -1.273", "H 3.376 0.215 2.412", "H 1.002 -2.694 1.720", "H -0.875 -1.467 1.822", "H -2.376 -1.782 1.454", "H 0.753 -2.458 -0.945", "H -2.242 -0.393 -1.851", "H 0.428 1.507 -3.170", "H -0.246 2.096 -1.896", "H 2.995 0.391 -1.357", "H 1.669 1.260 -1.409"], "saddle 1": ["O -0.285 2.073 1.402", "Ti 1.159 1.064 0.775", "O -1.608 0.406 -1.506", "O 2.481 1.906 1.728", "O 0.521 -0.528 1.406", "Ti -2.144 -1.049 -0.051", "O -0.905 -2.223 -0.889", "O 2.786 -0.096 -0.102", "F -2.010 -1.759 1.686", "O 0.780 1.383 -1.041", "O 1.689 -1.979 -1.564", "O -3.642 -1.475 -0.583", "O -2.545 0.799 0.991", "H -0.272 3.042 1.448", "H -2.213 1.161 -1.580", "H 3.401 1.948 1.424", "H -1.263 -2.840 -1.546", "H 2.421 -0.842 -0.674", "H 3.389 -0.507 0.538", "H -0.198 -0.674 2.042", "H 0.726 -2.045 -1.309", "H 1.433 1.145 -1.717", "H -0.686 0.798 -1.398", "H 1.688 -1.732 -2.501", "H -1.727 1.356 1.172", "H -2.975 0.668 1.851"], "the products' complex": ["O -1.080 -2.200 0.399", "Ti 0.626 -2.132 1.184", "O -0.214 -0.326 2.081", "O 1.297 -3.682 0.527", "O 1.834 -0.966 0.351", "Ti -1.216 1.518 -1.113", "O -2.066 0.009 -0.682", "O 0.722 0.540 -1.568", "F -1.247 1.455 -2.981", "O 0.094 3.481 -1.713", "O -2.613 2.715 -0.932", "O 0.817 -2.570 2.974", "O -0.337 1.785 0.571", "H -1.259 -2.950 -0.190", "H -0.265 0.502 1.499", "H 1.324 -4.588 0.870", "H -1.699 -0.828 -0.269", "H 1.140 -0.020 -0.857", "H 0.534 2.208 0.595", "H 2.654 -1.346 -0.005", "H -2.590 3.600 -1.329", "H 0.896 3.231 -2.199", "H 0.217 -0.055 2.906", "H 0.723 0.013 -2.381", "H 1.293 -3.382 3.209", "H 0.414 3.988 -0.950"]}, "run_times": ["search by a learned potential (OrbMol-v2) plus a model of solvation (26 atoms): 577 s on 32 vCPUs (AMD EPYC).", "convergence of saddles, with the descents to their ends, by B3LYP-D4 in C-PCM water, in PySCF, 3 runs (26 atoms): 835 to 967 s each on 16 vCPUs (AMD EPYC).", "relaxation of the lowest candidates by B3LYP-D4 in C-PCM water, in PySCF, 5 runs (26 atoms): 85 to 628 s each on 16 vCPUs (AMD EPYC).", "search by a learned potential (OrbMol-v2) plus a model of solvation, 5 runs (12 to 26 atoms): 125 to 772 s each on 16 vCPUs (AMD EPYC, Intel Xeon).", "vibrations by B3LYP-D4 in C-PCM water, in PySCF, 4 runs (26 atoms): 643 to 769 s each on 32 vCPUs (AMD EPYC, Intel Xeon).", "def2-TZVPD single points in PySCF, in four functionals in SMD water, and in ωB97M-V also in C-PCM and a vacuum, 8 runs (26 atoms): 874 to 1,271 s each on 8 vCPUs (AMD EPYC, Intel Xeon).", "relaxation of the lowest candidates by B3LYP-D4 in C-PCM water, in PySCF (14 atoms): 342 s on 8 vCPUs (AMD EPYC).", "vibrations by B3LYP-D4 in C-PCM water, in PySCF (14 atoms): 234 s on 16 vCPUs (AMD EPYC).", "relaxation of the lowest candidates by B3LYP-D4 in C-PCM water, in PySCF, 4 runs (3 to 12 atoms): 17 to 163 s each on 4 vCPUs (AMD EPYC).", "vibrations by B3LYP-D4 in C-PCM water, in PySCF, 4 runs (3 to 12 atoms): 7 to 235 s each on 4 vCPUs (AMD EPYC, Intel Xeon).", "search by a learned potential (OrbMol-v2) plus a model of solvation, 3 runs (3 to 9 atoms): 10 to 205 s each on 4 vCPUs (AMD EPYC, Intel Xeon).", "def2-TZVPD single points in PySCF, in four functionals in SMD water, and in ωB97M-V also in C-PCM and a vacuum, 5 runs (3 to 14 atoms): 18 to 505 s each on 4 vCPUs (AMD EPYC)."]}